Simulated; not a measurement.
{"formula": "Sr6GeO8", "space_group": "Fm-3m", "property": "band gap under pressure", "method": {"name": "r²SCAN, from cells of slightly less and more volume with the shape and atoms relaxed, at 0 K", "program": "dft", "known_error": "In our tests of r²SCAN on nine mostly stiff crystals without moments, the gap's dE/d ln V was on average 1.0 eV from the measured one and its dE/dP 7 meV per GPa, though a soft crystal's error per GPa can be many times that."}, "notes": ["The remaining notes are on the crystal's structure and ground state.", "The gap in r²SCAN is typically 20 to 30% too narrow, by our tests."], "values": {"gap_slope_with_pressure_meV_per_GPa": 28.3, "gap_slope_with_log_volume_eV": -2.75, "least_direct_gap_slope_with_log_volume_eV": -2.52, "hydrostatic_bulk_modulus_GPa": 97.4}, "structure": {"cell": {"a": 10.017}, "sites": [["Sr", "24d", 0, 0.25, 0.25], ["Ge", "4a", 0, 0, 0], ["O", "8c", 0.25, 0.25, 0.25], ["O", "24e", 0.1994, 0, 0]], "relaxed_in": "r²SCAN", "starting_structure": "a guess, made by putting other elements into a structure that a learned potential had relaxed, and scaling its cell"}, "ground_state": {"method": "r²SCAN", "program": "dft", "energy_above_hull_meV_per_atom": 143, "band_gap_eV": 2.08, "magnetic_order": "none"}, "notes_on_the_results": {"notes": ["With 2% less and more volume (steps of 0.02 in ln V), and the shape and atoms relaxed, the pressure changes by +2.04 and −1.86 GPa, which is a bulk modulus of 97.4 GPa.", "The r²SCAN gap changes by +54 meV when squeezed and by −56 meV when stretched, so dE/d ln V is −2.75 eV and dE/dP is 28.3 meV per GPa.", "The least direct gap changes by +50 meV when squeezed and by −51 meV when stretched, so its dE/d ln V is −2.52 eV and its dE/dP is 25.9 meV per GPa."]}, "run_times": {"this_property": ["r²SCAN relaxation in a fixed cell, 3 runs (15 atoms, 6×6×6 k-mesh): from 5 s (1 step) to 8 s (3 steps) on 16 vCPUs (AMD EPYC), summing to 21 s.", "r²SCAN single point with band energies, 3 runs (15 atoms, 4×4×4 k-mesh, bands at 8 k-points): 8 s each on 4 vCPUs (AMD EPYC), summing to 24 s.", "Together these used 7.2 vCPU-minutes."]}}